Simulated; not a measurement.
{"series": "Wet etching by HOCl, as an oxidant, with 3 further water molecules: Si(SiH₃)–SiH₃, with H or F on the centre", "what_changes": "the number of F groups on the centre", "about": "These values are gathered from the members' own records, and the series may have further members that aren't given here. A pair of members is compared in the methods that have both. The methods disagree on it if two put it in opposite orders, each by more than any stated margin, and it's otherwise too close to tell if one is within that margin. Signs are counted likewise. A percentage is null where the mean size is within the margin. Agreement between methods doesn't show that they're right.", "quantities": [{"quantity": "the free-energy barrier at 25 °C, in kJ/mol, as the largest rise from the separate reactants, their complex or an intermediate", "methods_and_checks": ["Each cluster is a free molecule, whose name gives the bond that breaks after a dash, or as atoms 1 and 2 of its SMILES, and one step's rate isn't a film's etch rate. The functionals' values are def2-TZVPD single points by PySCF 2.15.1, in SMD water unless another continuum is named, on B3LYP-D4's structures, which a learned potential proposed, and with B3LYP-D4's vibrations. Any CCSD(T) is Psi4 1.11's DLPNO, with MP2's correction to the basis limit and ωB97M-V's solvation. The separate reactants are the cluster alone, and the etchant with its waters, each at 1 mol/L but for water, which is pure. Every method's barrier is along the path whose top is the lowest found by ωB97M-V, though it may start from a minimum beside that path, and every method's highest free energy is on that same path, which needn't be the lowest by the other methods. These calculations missed their check against measurements. ωB97M-V's barriers are 13 kJ/mol (17%) off on average for molecules in water, and order 49 of 53 clearly different pairs rightly, but its differences are about as far off as the measured ones are large. Against films' etch rates it's 27 kJ/mol (30%) off for Si, Ge and their compounds, and 44 (54%) too low for metals' oxides. It orders only 24 of 35 clear pairs of films rightly, and wrongly makes nitride faster than silica in dilute HF, and Ge slower than Si in H₂O₂.", "The products' complex is the lowest oxidised form that was found, which may lie further steps beyond the last saddle.", "The search sought only the transfer of the oxidant's O, and not of its Cl, which may be much faster."], "members": [{"member": "SiH₂(SiH₃)–SiH₃", "note": "Oxidation in one step.", "ωB97M-V": 113.8, "PBE0-D3(BJ)": 96.9, "r²SCAN-D4": 70.7, "LC-ωPBE-D3(BJ)": 131.5, "CCSD(T)": 118.2, "ωB97M-V in C-PCM": 124.2}, {"member": "Si(SiH₃)F₂–SiH₃", "note": "Oxidation in several steps.", "ωB97M-V": 63.3, "PBE0-D3(BJ)": 48.4, "r²SCAN-D4": 24.2, "LC-ωPBE-D3(BJ)": 80.7, "CCSD(T)": 68.0, "ωB97M-V in C-PCM": 77.6}], "agreement": {"margin": 4.0, "all methods": {"on_each_member's_sign": {"agree": 2, "disagree": 0}, "on_each_pair's_order": {"agree": 1, "disagree": 0}}, "PBE0-D3(BJ) against ωB97M-V": {"on_each_member's_sign": {"agree": 2, "disagree": 0}, "on_each_pair's_order": {"agree": 1, "disagree": 0}, "mean_difference": -15.9, "mean_absolute_difference_as_percent_of_the_mean_size": 18.0, "mean_absolute_difference_in_changes_between_members_as_percent_of_their_mean_size": 4.0}, "r²SCAN-D4 against ωB97M-V": {"on_each_member's_sign": {"agree": 2, "disagree": 0}, "on_each_pair's_order": {"agree": 1, "disagree": 0}, "mean_difference": -41.1, "mean_absolute_difference_as_percent_of_the_mean_size": 46.4, "mean_absolute_difference_in_changes_between_members_as_percent_of_their_mean_size": 7.9}, "LC-ωPBE-D3(BJ) against ωB97M-V": {"on_each_member's_sign": {"agree": 2, "disagree": 0}, "on_each_pair's_order": {"agree": 1, "disagree": 0}, "mean_difference": 17.6, "mean_absolute_difference_as_percent_of_the_mean_size": 19.8, "mean_absolute_difference_in_changes_between_members_as_percent_of_their_mean_size": 0.6}, "CCSD(T) against ωB97M-V": {"on_each_member's_sign": {"agree": 2, "disagree": 0}, "on_each_pair's_order": {"agree": 1, "disagree": 0}, "mean_difference": 4.55, "mean_absolute_difference_as_percent_of_the_mean_size": 5.1, "mean_absolute_difference_in_changes_between_members_as_percent_of_their_mean_size": 0.6}, "ωB97M-V in C-PCM against ωB97M-V": {"on_each_member's_sign": {"agree": 2, "disagree": 0}, "on_each_pair's_order": {"agree": 1, "disagree": 0}, "mean_difference": 12.4, "mean_absolute_difference_as_percent_of_the_mean_size": 13.9, "mean_absolute_difference_in_changes_between_members_as_percent_of_their_mean_size": 7.7}}}, {"quantity": "the path's highest free energy above the separate reactants at 25 °C, in kJ/mol", "methods_and_checks": ["Each cluster is a free molecule, whose name gives the bond that breaks after a dash, or as atoms 1 and 2 of its SMILES, and one step's rate isn't a film's etch rate. The functionals' values are def2-TZVPD single points by PySCF 2.15.1, in SMD water unless another continuum is named, on B3LYP-D4's structures, which a learned potential proposed, and with B3LYP-D4's vibrations. Any CCSD(T) is Psi4 1.11's DLPNO, with MP2's correction to the basis limit and ωB97M-V's solvation. The separate reactants are the cluster alone, and the etchant with its waters, each at 1 mol/L but for water, which is pure. Every method's barrier is along the path whose top is the lowest found by ωB97M-V, though it may start from a minimum beside that path, and every method's highest free energy is on that same path, which needn't be the lowest by the other methods. These calculations missed their check against measurements. ωB97M-V's barriers are 13 kJ/mol (17%) off on average for molecules in water, and order 49 of 53 clearly different pairs rightly, but its differences are about as far off as the measured ones are large. Against films' etch rates it's 27 kJ/mol (30%) off for Si, Ge and their compounds, and 44 (54%) too low for metals' oxides. It orders only 24 of 35 clear pairs of films rightly, and wrongly makes nitride faster than silica in dilute HF, and Ge slower than Si in H₂O₂.", "The products' complex is the lowest oxidised form that was found, which may lie further steps beyond the last saddle.", "The search sought only the transfer of the oxidant's O, and not of its Cl, which may be much faster."], "members": [{"member": "SiH₂(SiH₃)–SiH₃", "ωB97M-V": 113.8, "PBE0-D3(BJ)": 96.9, "r²SCAN-D4": 70.7, "LC-ωPBE-D3(BJ)": 131.5, "CCSD(T)": 118.2, "ωB97M-V in C-PCM": 124.2}, {"member": "Si(SiH₃)F₂–SiH₃", "ωB97M-V": 63.3, "PBE0-D3(BJ)": 48.4, "r²SCAN-D4": 24.2, "LC-ωPBE-D3(BJ)": 80.7, "CCSD(T)": 68.0, "ωB97M-V in C-PCM": 77.6}], "agreement": {"margin": 4.0, "all methods": {"on_each_member's_sign": {"agree": 2, "disagree": 0}, "on_each_pair's_order": {"agree": 1, "disagree": 0}}, "PBE0-D3(BJ) against ωB97M-V": {"on_each_member's_sign": {"agree": 2, "disagree": 0}, "on_each_pair's_order": {"agree": 1, "disagree": 0}, "mean_difference": -15.9, "mean_absolute_difference_as_percent_of_the_mean_size": 18.0, "mean_absolute_difference_in_changes_between_members_as_percent_of_their_mean_size": 4.0}, "r²SCAN-D4 against ωB97M-V": {"on_each_member's_sign": {"agree": 2, "disagree": 0}, "on_each_pair's_order": {"agree": 1, "disagree": 0}, "mean_difference": -41.1, "mean_absolute_difference_as_percent_of_the_mean_size": 46.4, "mean_absolute_difference_in_changes_between_members_as_percent_of_their_mean_size": 7.9}, "LC-ωPBE-D3(BJ) against ωB97M-V": {"on_each_member's_sign": {"agree": 2, "disagree": 0}, "on_each_pair's_order": {"agree": 1, "disagree": 0}, "mean_difference": 17.6, "mean_absolute_difference_as_percent_of_the_mean_size": 19.8, "mean_absolute_difference_in_changes_between_members_as_percent_of_their_mean_size": 0.6}, "CCSD(T) against ωB97M-V": {"on_each_member's_sign": {"agree": 2, "disagree": 0}, "on_each_pair's_order": {"agree": 1, "disagree": 0}, "mean_difference": 4.55, "mean_absolute_difference_as_percent_of_the_mean_size": 5.1, "mean_absolute_difference_in_changes_between_members_as_percent_of_their_mean_size": 0.6}, "ωB97M-V in C-PCM against ωB97M-V": {"on_each_member's_sign": {"agree": 2, "disagree": 0}, "on_each_pair's_order": {"agree": 1, "disagree": 0}, "mean_difference": 12.4, "mean_absolute_difference_as_percent_of_the_mean_size": 13.9, "mean_absolute_difference_in_changes_between_members_as_percent_of_their_mean_size": 7.7}}}, {"quantity": "the free energy of the whole reaction with the neutral reagent, between separate molecules with no explicit water at 25 °C, in kJ/mol", "methods_and_checks": ["Each cluster is a free molecule, whose name gives the bond that breaks after a dash, or as atoms 1 and 2 of its SMILES, and one step's rate isn't a film's etch rate. The functionals' values are def2-TZVPD single points by PySCF 2.15.1, in SMD water unless another continuum is named, on B3LYP-D4's structures, which a learned potential proposed, and with B3LYP-D4's vibrations. Any CCSD(T) is Psi4 1.11's DLPNO, with MP2's correction to the basis limit and ωB97M-V's solvation. The separate reactants are the cluster alone, and the etchant with its waters, each at 1 mol/L but for water, which is pure.", "Against eight measured equilibria, ωB97M-V's net reactions are 28 kJ/mol (109%) too favourable for the four in which HF replaces a borate's OH, and 6 (47%) off on average for the rest."], "members": [{"member": "SiH₂(SiH₃)–SiH₃", "ωB97M-V": -405.2, "PBE0-D3(BJ)": -379.7, "r²SCAN-D4": -394.8, "LC-ωPBE-D3(BJ)": -398.3, "CCSD(T)": -408.0, "ωB97M-V in C-PCM": -410.0}, {"member": "Si(SiH₃)F₂–SiH₃", "ωB97M-V": -464.9, "PBE0-D3(BJ)": -440.1, "r²SCAN-D4": -457.3, "LC-ωPBE-D3(BJ)": -458.1, "CCSD(T)": -470.2, "ωB97M-V in C-PCM": -470.3}], "agreement": {"margin": 4.0, "all methods": {"on_each_member's_sign": {"agree": 2, "disagree": 0}, "on_each_pair's_order": {"agree": 1, "disagree": 0}}, "PBE0-D3(BJ) against ωB97M-V": {"on_each_member's_sign": {"agree": 2, "disagree": 0}, "on_each_pair's_order": {"agree": 1, "disagree": 0}, "mean_difference": 25.1, "mean_absolute_difference_as_percent_of_the_mean_size": 5.8, "mean_absolute_difference_in_changes_between_members_as_percent_of_their_mean_size": 1.2}, "r²SCAN-D4 against ωB97M-V": {"on_each_member's_sign": {"agree": 2, "disagree": 0}, "on_each_pair's_order": {"agree": 1, "disagree": 0}, "mean_difference": 9.0, "mean_absolute_difference_as_percent_of_the_mean_size": 2.1, "mean_absolute_difference_in_changes_between_members_as_percent_of_their_mean_size": 4.7}, "LC-ωPBE-D3(BJ) against ωB97M-V": {"on_each_member's_sign": {"agree": 2, "disagree": 0}, "on_each_pair's_order": {"agree": 1, "disagree": 0}, "mean_difference": 6.85, "mean_absolute_difference_as_percent_of_the_mean_size": 1.6, "mean_absolute_difference_in_changes_between_members_as_percent_of_their_mean_size": 0.2}, "CCSD(T) against ωB97M-V": {"on_each_member's_sign": {"agree": 2, "disagree": 0}, "on_each_pair's_order": {"agree": 1, "disagree": 0}, "mean_difference": -4.05, "mean_absolute_difference_as_percent_of_the_mean_size": 0.9, "mean_absolute_difference_in_changes_between_members_as_percent_of_their_mean_size": 4.2}, "ωB97M-V in C-PCM against ωB97M-V": {"on_each_member's_sign": {"agree": 2, "disagree": 0}, "on_each_pair's_order": {"agree": 1, "disagree": 0}, "mean_difference": -5.1, "mean_absolute_difference_as_percent_of_the_mean_size": 1.2, "mean_absolute_difference_in_changes_between_members_as_percent_of_their_mean_size": 1.0}}}]}